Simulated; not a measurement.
{"formula": "Sr4Y2Fe6O15", "space_group": "Fmm2", "property": "a calculation that gave no result", "of": {"calculation": "magnetocrystalline anisotropy", "settings": {"functional": "r2SCAN", "self-consistent": false}}, "method": {"name": "magnetocrystalline anisotropy, for the crystal as relaxed in r²SCAN+U (U = 2.5 eV on Fe)", "program": "dft"}, "notes": ["The remaining notes are on the crystal's structure and ground state.", "In our tests on oxides, the gap in r²SCAN with a U missed measured ones by 0.5 eV on average, and was about as often too wide as too narrow.", "r²SCAN+U can choose the wrong magnetic order, or give one to a crystal that really has none.", "With a U, an order of the d orbitals can distort a crystal far more than it really does."], "caution": "The crystal's structure or ground state is in some doubt; see the notes after the results.", "structure": {"cell": {"a": 7.597, "b": 7.726, "c": 23.801}, "sites": [["Sr", "8c", 0, 0.2306, 0], ["Sr", "8c", 0, 0.2329, 0.1568], ["Y", "8c", 0, 0.2493, 0.3294], ["Fe", "8d", 0.2444, 0, 0.4107], ["Fe", "8d", 0.2445, 0, 0.5773], ["Fe", "8d", 0.245, 0, 0.7482], ["O", "4a", 0, 0, 0.0814], ["O", "4a", 0, 0, 0.2661], ["O", "4a", 0, 0, 0.383], ["O", "4a", 0, 0, 0.7776], ["O", "4a", 0, 0, 0.8964], ["O", "8b", 0.25, 0.25, 0.0775], ["O", "8b", 0.25, 0.25, 0.2704], ["O", "8b", 0.25, 0.25, 0.3892], ["O", "8d", 0.2244, 0, 0.4882], ["O", "8d", 0.2279, 0, 0.671]], "relaxed_in": "r²SCAN+U (U = 2.5 eV on Fe)", "starting_structure": "a calculated one from the Materials Project"}, "ground_state": {"method": "r²SCAN+U", "program": "dft", "energy_above_hull_meV_per_atom": 63, "magnetic_order": "antiferromagnetic"}, "notes_on_the_results": {"notes": ["The anisotropy is not settled, since the spins' response to spin–orbit coupling comes out unstable. An unstable response may be the method's fault, or the calculated collinear order may be no minimum.", "The remaining notes are on the crystal's structure and ground state.", "The crystal's structure is within 0.1 Å of space group Fmmm.", "The crystal's relaxation began in space group Fmmm with 27 atoms in the primitive cell, and didn't keep that symmetry.", "The lowest calculated mixture of competing phases rests on the fitted energy of Fe, with which that metal's compounds are usually off by 0.1 eV for each of its atoms, and seldom by over 0.3. Alloys and other metal-rich compounds of Fe are left out in r²SCAN+U, and one of them might lower the mixture."]}, "run_times": {"this_calculation": ["r²SCAN single point with force-theorem magnetic anisotropy, stopped by an error, 3 runs (27 atoms, 48 k-points, spin-polarised): 2.5 to 4.0 min each on 16 vCPUs (AMD EPYC), summing to 10 min."]}}